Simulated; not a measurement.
{"material": "amorphous SiO₂/largely crystalline HfO₂ with an oxide layer of 50% B and 50% Bi", "family": "dipole layers between amorphous silica and largely crystalline hafnia", "design": {"dopant": "Bi", "codopant": "B", "share": 50}, "added_cations_1e14_per_cm2": {"B": 3.63, "Bi": 3.63}, "method": "Learned potentials made this structure. NEP89 quenched the two films, and PET-MAD relaxed them, and then, with every mass set to 25 u, melted the middle of the stack at 5000 K, held it at 3200 K for 4.5 ps, cooled it to 1400 K in 9 ps and then to 100 K, and relaxed it. r²SCAN at 500 eV (PAW, Γ point, dipole correction) then relaxed it for up to 12 steps, towards 0.12 eV/Å. Atoms tagged 0 stayed where the potentials put them, and those tagged 2 moved as one body. The undoped stacks' and crystalline oxides' values were calculated beforehand in the DFT code, with the same PAW files. A threshold shift is the vacuum step of a blank, which is the same stack with a layer of HfO₂, less this stack's.", "check_against_measurements": "This method missed its check: for six elements, differences between mean shifts were 0.32 V off, where 0.25 was allowed and predicting no change gives 0.44. That supports a large change's direction, and not its size. The other quantities are unchecked. No measured shift was compared for B. No measured shift was compared for Bi.", "limits": "There is no silicon channel, gate metal or fixed charge, and the layer was put at the interface by hand. The potentials have no explicit long-range electrostatics. PET-MAD's energies favour large dipoles more than r²SCAN's do, so it probably exaggerates differences between layers. The slab's free faces can set its gap. The melt's height is fixed by an assumed volume for each oxide, which the added thickness mostly repeats.", "note": "This is one small glass. Its step scatters from glass to glass by 0.6 to 1.2 V, depending on the layer, so only the mean of many is a prediction. A state's shares are as the DFT code divides it among the atoms, and another division would give other shares.", "zero_of_the_shifts": "The blank only adds HfO₂ to HfO₂, which should shift nothing, yet its vacuum step lies 0.26 ± 0.05 V from that of the stack with no layer, for an unknown cause. So the zero of these shifts is unsure by about that much, and those from the blank were mostly more negative than the measured ones.", "threshold_shift_of_all_cells_V": {"mean": -0.601, "standard_error": 0.066, "cells": 128, "mean_from_the_stack_with_no_layer": -0.336}, "r2SCAN": {"vacuum_step_hafnia_less_silica_eV": -1.147, "slab_gap_eV": 3.66, "highest_filled_state_shares": {"O": 0.95, "Si": 0.0, "Hf": 0.05, "B": 0.0, "Bi": 0.0}, "lowest_empty_state_shares": {"O": 0.44, "Si": 0.01, "Hf": 0.09, "B": 0.0, "Bi": 0.46}, "threshold_shift_V": -0.513, "largest_force_left_eV_per_angstrom": 0.117, "dopants": {"B": {"effective_coordination_number": 2.98, "oxygen_bond_angstrom": 1.375, "share_of_its_oxygens_on_Si": 0.09, "share_of_its_oxygens_on_Hf": 0.73}, "Bi": {"effective_coordination_number": 3.18, "oxygen_bond_angstrom": 2.146, "share_of_its_oxygens_on_Si": 0.38, "share_of_its_oxygens_on_Hf": 0.54}}, "Si_O_Si_bridges": 45, "oxygens_on_one_Si": 6, "O_O_bonds": 0}, "structure_from_the_learned_potentials": {"cell_angstrom": [10.5, 10.5, 29.0], "elements": "O O O O O O Si O O O O Si O Si O O O O O O Si Si O O O Si O O Si Si O O Si O O O Si Si O O O Si O Si O Si O O O O O Si Si Si O O Si Si O Si O Si O Si O O O Si O O O Si O Hf Hf O O Hf O Hf Hf O O Hf O O Hf O O O O O Hf Hf Hf O O O O O O Hf O Hf O O O Hf O Hf O Hf Hf Hf O O Hf O O O O O O Hf O O O O O O O O Hf O O O Hf Hf O O Hf Hf O O O O B Bi B Bi B O O O O O O Bi O Bi O O B O", "tags": "01110010100100101010101110010100001011001011010001100111001001001101110112221122112222222111111122212222122211122111112121111222112112212122211111111111111111111111", "positions_angstrom": [[5.513, 0.102, 5.449], [9.675, 0.686, 9.766], [0.418, 8.712, 13.594], [6.362, 6.973, 10.105], [1.048, 9.253, 6.212], [4.401, 6.578, 8.337], [4.318, 3.539, 9.569], [0.268, 1.223, 5.407], [5.842, 1.014, 12.386], [9.171, 1.807, 7.394], [7.974, 6.078, 5.279], [4.58, 1.998, 12.154], [6.774, 4.021, 6.258], [9.333, 6.546, 8.021], [8.246, 0.136, 11.935], [2.059, 8.61, 8.526], [9.931, 8.875, 11.142], [5.366, 3.629, 8.339], [9.299, 6.534, 9.621], [2.837, 3.448, 8.899], [5.195, 7.643, 9.254], [8.251, 4.642, 6.058], [4.411, 4.828, 10.583], [7.789, 6.745, 12.468], [4.791, 1.379, 14.88], [6.03, 10.327, 8.463], [4.247, 4.987, 6.295], [6.421, 10.478, 10.036], [10.263, 1.562, 8.546], [2.603, 8.936, 10.029], [8.074, 7.434, 7.466], [4.642, 2.486, 6.04], [9.298, 1.867, 5.773], [9.106, 3.44, 5.336], [0.475, 0.576, 12.071], [2.879, 0.58, 5.948], [6.655, 10.324, 11.651], [1.147, 5.201, 12.023], [4.71, 0.629, 7.922], [7.489, 8.835, 5.352], [3.206, 1.18, 12.553], [4.408, 0.924, 6.332], [1.924, 8.209, 11.308], [1.956, 1.02, 11.523], [7.22, 0.104, 7.409], [4.227, 4.981, 12.203], [5.75, 8.758, 8.225], [9.016, 5.047, 7.447], [2.831, 7.26, 6.391], [1.758, 2.522, 11.01], [2.399, 0.023, 10.318], [1.318, 0.357, 6.328], [1.547, 7.996, 7.118], [1.495, 3.517, 9.784], [2.671, 5.251, 12.609], [1.279, 4.973, 10.418], [7.268, 7.373, 6.033], [4.265, 6.544, 6.715], [6.226, 8.881, 12.332], [5.257, 3.793, 6.726], [1.049, 0.831, 7.865], [6.358, 7.349, 12.975], [5.643, 7.14, 6.072], [7.098, 10.354, 5.797], [4.591, 2.262, 10.527], [4.136, 8.452, 10.182], [0.276, 7.023, 7.401], [9.701, 10.476, 11.217], [5.152, 6.237, 12.697], [0.177, 3.049, 9.017], [8.124, 0.929, 5.135], [0.52, 8.11, 12.101], [2.159, 7.14, 19.425], [0.456, 1.867, 23.434], [0.457, 7.122, 23.432], [5.709, 3.02, 23.856], [9.303, 2.074, 20.27], [5.599, 3.41, 18.527], [9.21, 8.272, 23.857], [9.207, 9.707, 22.328], [0.565, 0.762, 19.818], [9.21, 10.0, 20.063], [2.202, 8.27, 23.858], [7.456, 7.124, 23.437], [7.456, 0.618, 21.848], [3.956, 0.618, 21.845], [2.207, 4.456, 22.335], [5.707, 8.271, 23.865], [9.207, 5.83, 23.806], [7.317, 7.942, 17.514], [5.541, 4.744, 20.072], [0.344, 2.004, 18.222], [5.728, 9.15, 18.131], [3.894, 5.93, 19.652], [7.514, 1.041, 19.846], [0.842, 4.828, 17.978], [7.46, 3.344, 22.041], [3.957, 5.869, 21.85], [0.46, 5.861, 21.853], [5.615, 9.851, 20.051], [0.458, 3.335, 22.043], [3.956, 7.12, 23.437], [5.704, 0.58, 23.802], [2.206, 9.705, 22.327], [2.11, 2.314, 16.426], [0.456, 8.585, 22.034], [2.209, 5.828, 23.807], [5.708, 4.46, 22.331], [4.686, 3.512, 12.808], [3.869, 0.746, 19.773], [5.667, 1.907, 19.949], [5.706, 9.708, 22.333], [9.21, 4.458, 22.334], [9.076, 8.996, 18.16], [4.756, 7.384, 18.419], [7.737, 3.014, 18.934], [3.565, 0.867, 16.345], [5.494, 10.203, 16.301], [2.205, 3.017, 23.863], [2.267, 2.024, 19.819], [3.957, 3.343, 22.046], [0.174, 4.034, 12.633], [3.856, 4.568, 18.115], [2.107, 3.354, 18.229], [0.258, 6.525, 12.214], [9.206, 0.577, 23.801], [3.958, 8.592, 22.048], [0.456, 0.611, 21.849], [9.374, 4.471, 20.079], [4.151, 1.969, 18.009], [7.456, 5.87, 21.853], [10.186, 5.188, 14.588], [0.418, 0.972, 16.522], [9.207, 3.019, 23.86], [5.705, 5.829, 23.805], [3.679, 9.948, 18.068], [7.457, 1.874, 23.43], [0.473, 5.858, 19.603], [7.456, 8.592, 22.046], [2.205, 0.575, 23.799], [3.956, 1.87, 23.431], [7.886, 2.946, 15.412], [2.214, 10.028, 20.267], [2.229, 4.693, 20.192], [8.279, 5.169, 15.958], [9.962, 7.376, 18.799], [9.764, 4.267, 13.641], [2.096, 8.445, 17.71], [9.363, 5.859, 15.446], [6.479, 6.269, 16.393], [5.884, 0.705, 15.377], [1.99, 10.273, 15.908], [9.617, 2.231, 15.778], [6.387, 3.588, 16.686], [0.571, 9.936, 18.202], [8.531, 3.694, 13.656], [7.145, 1.098, 15.129], [7.794, 5.617, 10.705], [7.455, 10.394, 18.232], [9.022, 8.812, 14.525], [9.55, 9.832, 16.295], [6.506, 7.493, 14.599], [8.858, 3.268, 19.698], [9.532, 7.169, 15.748]]}, "structure_after_r2SCAN": {"cell_angstrom": [10.5, 10.5, 29.0], "elements": "O O O O O O Si O O O O Si O Si O O O O O O Si Si O O O Si O O Si Si O O Si O O O Si Si O O O Si O Si O Si O O O O O Si Si Si O O Si Si O Si O Si O Si O O O Si O O O Si O Hf Hf O O Hf O Hf Hf O O Hf O O Hf O O O O O Hf Hf Hf O O O O O O Hf O Hf O O O Hf O Hf O Hf Hf Hf O O Hf O O O O O O Hf O O O O O O O O Hf O O O Hf Hf O O Hf Hf O O O O B Bi B Bi B O O O O O O Bi O Bi O O B O", "tags": "01110010100100101010101110010100001011001011010001100111001001001101110112221122112222222111111122212222122211122111112121111222112112212122211111111111111111111111", "positions_angstrom": [[5.513, 0.102, 5.449], [9.651, 0.707, 9.757], [0.371, 8.752, 13.545], [6.358, 6.991, 10.107], [1.048, 9.253, 6.212], [4.401, 6.578, 8.337], [4.316, 3.551, 9.568], [0.268, 1.223, 5.407], [5.841, 1.042, 12.378], [9.171, 1.807, 7.394], [7.974, 6.078, 5.279], [4.577, 2.028, 12.164], [6.774, 4.021, 6.258], [9.333, 6.546, 8.021], [8.246, 0.164, 11.934], [2.059, 8.61, 8.526], [9.918, 8.902, 11.086], [5.366, 3.629, 8.339], [9.297, 6.535, 9.621], [2.837, 3.448, 8.899], [5.188, 7.648, 9.254], [8.251, 4.642, 6.058], [4.414, 4.849, 10.569], [7.795, 6.786, 12.451], [4.822, 1.507, 14.848], [6.03, 10.327, 8.463], [4.247, 4.987, 6.295], [6.421, 10.501, 10.031], [10.263, 1.562, 8.546], [2.598, 8.948, 10.026], [8.074, 7.434, 7.466], [4.642, 2.486, 6.04], [9.298, 1.867, 5.773], [9.106, 3.44, 5.336], [0.468, 0.601, 12.048], [2.879, 0.58, 5.948], [6.654, 10.352, 11.642], [1.153, 5.242, 12.002], [4.71, 0.629, 7.922], [7.489, 8.835, 5.352], [3.2, 1.211, 12.558], [4.408, 0.924, 6.332], [1.904, 8.229, 11.294], [1.959, 1.036, 11.518], [7.22, 0.104, 7.409], [4.23, 5.019, 12.186], [5.75, 8.758, 8.225], [9.016, 5.047, 7.447], [2.831, 7.26, 6.391], [1.755, 2.539, 11.011], [2.405, 0.038, 10.316], [1.318, 0.357, 6.328], [1.547, 7.996, 7.118], [1.493, 3.524, 9.779], [2.678, 5.316, 12.582], [1.276, 4.983, 10.403], [7.268, 7.373, 6.033], [4.265, 6.544, 6.715], [6.231, 8.915, 12.323], [5.257, 3.793, 6.726], [1.049, 0.831, 7.865], [6.366, 7.384, 12.961], [5.643, 7.14, 6.072], [7.098, 10.354, 5.797], [4.592, 2.286, 10.537], [4.129, 8.458, 10.18], [0.276, 7.023, 7.401], [9.692, 10.498, 11.203], [5.166, 6.266, 12.676], [0.18, 3.051, 9.008], [8.124, 0.929, 5.135], [0.486, 8.133, 12.062], [2.222, 7.277, 19.496], [0.515, 1.982, 23.418], [0.516, 7.237, 23.416], [5.768, 3.135, 23.839], [9.358, 2.203, 20.262], [5.655, 3.547, 18.536], [9.269, 8.387, 23.841], [9.266, 9.822, 22.312], [0.604, 0.918, 19.809], [9.253, 10.12, 20.048], [2.26, 8.384, 23.842], [7.515, 7.238, 23.421], [7.515, 0.733, 21.831], [4.015, 0.733, 21.829], [2.266, 4.571, 22.319], [5.766, 8.386, 23.848], [9.266, 5.944, 23.79], [7.366, 8.068, 17.505], [5.603, 4.886, 20.066], [0.39, 2.175, 18.218], [5.79, 9.295, 18.11], [3.957, 6.066, 19.653], [7.564, 1.16, 19.84], [0.915, 4.991, 17.967], [7.519, 3.459, 22.025], [4.016, 5.984, 21.834], [0.519, 5.976, 21.836], [5.685, 9.984, 20.034], [0.517, 3.45, 22.027], [4.015, 7.235, 23.42], [5.763, 0.695, 23.786], [2.264, 9.82, 22.311], [2.162, 2.473, 16.423], [0.515, 8.7, 22.018], [2.268, 5.942, 23.791], [5.767, 4.575, 22.315], [4.674, 3.551, 12.802], [3.924, 0.892, 19.765], [5.722, 2.039, 19.948], [5.765, 9.823, 22.317], [9.269, 4.573, 22.318], [9.13, 9.132, 18.131], [4.801, 7.531, 18.42], [7.785, 3.144, 18.927], [3.611, 1.023, 16.338], [5.553, 10.344, 16.275], [2.264, 3.132, 23.847], [2.319, 2.151, 19.817], [4.016, 3.458, 22.03], [0.205, 4.091, 12.667], [3.92, 4.728, 18.109], [2.174, 3.508, 18.232], [0.235, 6.55, 12.164], [9.264, 0.692, 23.785], [4.016, 8.706, 22.032], [0.515, 0.726, 21.833], [9.431, 4.598, 20.055], [4.192, 2.132, 18.012], [7.514, 5.985, 21.837], [10.208, 5.317, 14.587], [0.474, 1.142, 16.519], [9.266, 3.134, 23.844], [5.764, 5.944, 23.789], [3.761, 10.111, 18.057], [7.516, 1.989, 23.414], [0.528, 5.989, 19.595], [7.515, 8.706, 22.03], [2.264, 0.69, 23.783], [4.014, 1.985, 23.415], [7.927, 3.1, 15.406], [2.265, 10.142, 20.223], [2.286, 4.81, 20.171], [8.308, 5.289, 15.967], [10.071, 7.536, 18.763], [9.785, 4.386, 13.65], [2.149, 8.612, 17.82], [9.376, 5.992, 15.434], [6.498, 6.38, 16.415], [5.926, 0.849, 15.349], [2.042, 10.434, 15.912], [9.655, 2.38, 15.763], [6.419, 3.734, 16.687], [0.593, 10.114, 18.192], [8.535, 3.843, 13.646], [7.182, 1.256, 15.1], [7.784, 5.632, 10.709], [7.508, 10.53, 18.209], [9.01, 8.948, 14.518], [9.604, 9.974, 16.262], [6.503, 7.533, 14.585], [8.911, 3.393, 19.684], [9.508, 7.308, 15.731]]}, "run_times": ["melt and quench of 2 cells with the learned potential PET-MAD, 64 runs (164 atoms): 2,165 to 8,249 s each on 4 vCPUs (AMD EPYC, Intel Xeon).", "r²SCAN relaxation, 128 runs (164 atoms): 113 to 926 s each on 16 vCPUs (AMD EPYC, Intel Xeon).", "HSE06 single point, 4 runs (164 atoms): 850 to 1,168 s each on 16 vCPUs (Intel Xeon)."]}